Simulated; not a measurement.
{"formula": "Hf4FeCo", "space_group": "I422", "property": "altermagnetism and spin splitting", "method": {"name": "r²SCAN", "program": "dft", "known_error": "Its classing of a given order agreed with a second analysis for all 137 antiferromagnets in our tests, so it is as sure as the calculated order and structure."}, "notes": ["The values leave out spin–orbit coupling.", "The remaining notes are on the crystal's structure and ground state.", "r²SCAN puts the magnetic metals Cr, Fe and Co too low in energy beside many of their compounds, so one that has been made can seem unstable, most of all where that element is among its competing phases.", "r²SCAN can give a metal moments that are too large, or that the real one lacks, and can choose the wrong order."], "caution": "The crystal's structure or ground state is in some doubt; see the notes after the results.", "structure": {"cell": {"a": 6.206, "c": 5.601}, "sites": [["Hf", "8j", 0.3228, 0.8228, 0.25], ["Fe", "2a", 0, 0, 0], ["Co", "2b", 0, 0, 0.5]], "relaxed_in": "r²SCAN", "starting_structure": "a calculated one from the Alexandria database"}, "values": {"is_altermagnet": false, "largest_spin_moment_within_a_sphere_μB": 1.07}, "ground_state": {"method": "r²SCAN", "program": "dft", "energy_above_hull_meV_per_atom": 88, "magnetic_order": "antiferromagnetic"}, "notes_on_the_results": {"notes": ["In the calculated order, spins are opposed in all of the Co–Fe pairs at 2.80 Å. The real crystal's pattern can be another.", "It isn't an altermagnet, since a translation takes one spin's atoms to the other's, which makes the two spins' bands the same at every k-point. None of the orders that were searched is one.", "The remaining notes are on the crystal's structure and ground state.", "In its magnetic order, a distortion strains the crystal by up to 0.3%, which is averaged out in the structure that is given."]}}